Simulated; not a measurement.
{"formula": "In2SnS5", "space_group": "P1", "property": "relaxed structure and formation energy", "method": {"name": "r²SCAN+rVV10", "program": "dft"}, "notes": ["A learned potential took the relaxation's first steps, and DFT finished it. No distortion of lower symmetry was looked for, except any that an order of spins or orbitals brings, so the crystal may be unstable against one.", "The values with spin–orbit coupling rest on a further run, with no atom moved. All the others leave it out.", "The hull is built from a list of measured and predicted phases of these elements, in the same method. Most of those were relaxed by a learned potential and then loosely by DFT, which in a few left the potential's cell as it was.", "A label such as In1 counts that element's sites, in the structure's order.", "The formation energy is relative to fcc In, grey Sn and orthorhombic S₈.", "Our list of phases has no other structure of this formula, so none was compared.", "The gap in r²SCAN+rVV10 is typically 20 to 30% too narrow, by our tests."], "structure": {"cell": {"a": 6.319, "b": 6.282, "c": 6.729, "alpha": 70.13, "beta": 69.74, "gamma": 69.84}, "sites": [["In", "1a", 0, 0, 0], ["In", "1a", 0.4463, 0.387, 0.8281], ["Sn", "1a", 0.0174, 0.5858, 0.5673], ["S", "1a", 0.0211, 0.6261, 0.9201], ["S", "1a", 0.2252, 0.8394, 0.2766], ["S", "1a", 0.2776, 0.1841, 0.6618], ["S", "1a", 0.6063, 0.2129, 0.1341], ["S", "1a", 0.6743, 0.6027, 0.4927]], "relaxed_in": "r²SCAN+rVV10", "before_relaxation": {"source": "a calculated one from the Alexandria database", "space_group": "P1", "cell": {"a": 6.439, "b": 6.575, "c": 6.868, "alpha": 68.63, "beta": 71.26, "gamma": 71.19}, "sites": [["In", "1a", 0, 0, 0], ["In", "1a", 0.4429, 0.3973, 0.8353], ["Sn", "1a", 0.0029, 0.6034, 0.5827], ["S", "1a", 0.0343, 0.6323, 0.9253], ["S", "1a", 0.2144, 0.8432, 0.287], ["S", "1a", 0.2552, 0.2156, 0.6709], ["S", "1a", 0.6122, 0.1818, 0.1336], ["S", "1a", 0.6524, 0.6381, 0.5149]]}}, "values": {"formation_energy_eV_per_atom": -0.509, "energy_above_hull_meV_per_atom": 169, "cohesive_energy_eV_per_atom": 3.53, "band_gap_eV": 1.77, "gap_is_direct": true, "least_direct_gap_eV": 1.77, "density_g_per_cm3": 3.71, "volume_Å3_per_atom": 28.47, "magnetic_order": "none", "formation_energy_with_spin_orbit_eV_per_atom": -0.508, "band_gap_with_spin_orbit_eV": 1.78, "least_direct_gap_with_spin_orbit_eV": 1.78, "dimensions_of_bonding": 3, "is_polar": true, "nearest_neighbours_Å": {"Sn–S": 2.35, "In–S": 2.37}, "neighbours": {"In1 and In2": "4 S at 2.37 to 2.60 Å [InS₄, with angles of 83 to 126°]", "Sn": "4 S at 2.35 to 2.50 Å [SnS₄, with angles of 86 to 123°]", "S1 and S3": "1 Sn at 2.48 to 2.50 Å and 2 In at 2.53 to 2.60 Å", "S2 and S5": "1 Sn at 2.35 to 2.37 Å and 1 In at 2.45 to 2.46 Å (Sn–S–In 105 to 107°)", "S4": "2 In at 2.37 and 2.40 Å (106° apart)"}, "shortest_distances_of_other_pairs_Å": {"In–Sn": 3.39, "In–In": 3.81}, "lowest_mixture_of_other_formulas": [{"formula": "In2S3", "space_group": "I4_1/amd", "share_of_atoms": 0.625, "formation_energy_eV_per_atom": -0.772, "structure_is_from": "the Materials Project"}, {"formula": "SnS2", "space_group": "P-3m1", "share_of_atoms": 0.375, "formation_energy_eV_per_atom": -0.521, "structure_is_from": "the Materials Project"}], "energy_above_that_mixture_meV_per_atom": 169}, "notes_on_the_results": {"notes": ["Through its 4 S, In1 shares corners with 3 In (In–S–In 101 to 110°) and 3 Sn. Through its 4 S, In2 shares an edge with 1 Sn, and corners with 3 In (In–S–In 101 to 110°) and 1 Sn. Through its 4 S, Sn shares an edge with 1 In, and corners with 4 In.", "No moments survive from a start with parallel spins.", "The band gap is direct, at Γ."], "on_the_method": {"known_error": "On compounds with a large volume per atom in our tests, it missed measured formation enthalpies by 0.06 eV per atom and volumes by 1.7% on average. Its competing phases and elements may have used any of our builds. Put on one zero, their energies agreed within 0.13 meV per atom in nine of ten, but about one magnetic run in fifty ended in another state."}}, "run_times": {"relaxation_and_ground_state": ["The learned potential PET-MAD, first guess at the structure, which DFT may not use (8 atoms): 13 s on 4 vCPUs (AMD EPYC).", "r²SCAN+rVV10 single point, 2 runs (8 atoms, 36 k-points): 15 s and 34 s (spin-polarised) on 4 vCPUs (Intel Xeon).", "r²SCAN+rVV10 single point (8 atoms, 175 k-points): 7 s on 16 vCPUs (AMD EPYC).", "r²SCAN+rVV10 relaxation (8 atoms, 36 k-points, 8 steps): 10 s on 16 vCPUs (AMD EPYC).", "r²SCAN+rVV10 single point with band energies (8 atoms, 48 k-points, bands at 160 k-points): 8 s on 16 vCPUs (AMD EPYC).", "r²SCAN+rVV10 single point with band energies (8 atoms, 48 k-points, bands at 7 k-points): 11 s on 4 vCPUs (Intel Xeon).", "r²SCAN+rVV10+SOC single point with band energies (8 atoms, 36 k-points, bands at 12 k-points): 7 s on 16 vCPUs (AMD EPYC).", "Together these used 13 vCPU-minutes."]}}